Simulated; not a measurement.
{"formula": "SrAu2(SO4)4", "space_group": "C2/m", "property": "electric field gradients and quadrupole couplings", "method": {"name": "r²SCAN", "program": "dft", "known_error": "These runs use's own PAW data, which differ from the ground state's."}, "notes": ["The gradients are for atoms at rest. Vzz is the tensor's principal value of largest size. A coupling is the size of eQVzz/h, for the isotope's tabulated quadrupole moment Q (Stone, IAEA, INDC(NDS)-0833, 2021). A site's number counts its element's sites in the structure's order.", "Spin–orbit coupling is left out, which can move the gradients at and beside Au. In our tests it moved some heavy elements' by next to nothing, and Bi's in Bi₂Se₃ by over half.", "The remaining notes are on the crystal's structure and ground state.", "In our tests on compounds of Rh, Ir, Pd, Pt or Au with oxygen or a halogen, the gap in r²SCAN was typically 30 to 50% narrower than HSE06's, which may itself be too wide."], "caution": "Some of these results are doubtful; see the notes after them.", "values": {"sites": {"Sr": {"Vzz_1e21_V_per_m2": 1.13, "asymmetry": 0.9, "isotope": "87Sr", "quadrupole_coupling_size_MHz": 8.32, "highest_NQR_line_MHz": 1.29}, "Au1": {"Vzz_1e21_V_per_m2": 9.38, "asymmetry": 0.18, "Vzz_axis": "at 90° to its shortest bond (to O)", "isotope": "197Au", "quadrupole_coupling_size_MHz": 124, "highest_NQR_line_MHz": 62.4}, "Au2": {"Vzz_1e21_V_per_m2": 8.6, "asymmetry": 0.17, "Vzz_axis": "at 88° to its shortest bond (to O)", "isotope": "197Au", "quadrupole_coupling_size_MHz": 114, "highest_NQR_line_MHz": 57.2}, "S": {"Vzz_1e21_V_per_m2": -4.58, "asymmetry": 0.79, "isotope": "33S", "quadrupole_coupling_size_MHz": 7.69, "highest_NQR_line_MHz": 4.22}, "O1": {"Vzz_1e21_V_per_m2": 14.9, "asymmetry": 0.9, "isotope": "17O", "quadrupole_coupling_size_MHz": 9.21, "highest_NQR_line_MHz": 2.48}, "O2": {"Vzz_1e21_V_per_m2": 12.4, "asymmetry": 0.07, "isotope": "17O", "quadrupole_coupling_size_MHz": 7.65, "highest_NQR_line_MHz": 2.29}, "O3": {"Vzz_1e21_V_per_m2": 14.9, "asymmetry": 0.94, "isotope": "17O", "quadrupole_coupling_size_MHz": 9.23, "highest_NQR_line_MHz": 2.46}, "O4": {"Vzz_1e21_V_per_m2": 12.3, "asymmetry": 0.11, "isotope": "17O", "quadrupole_coupling_size_MHz": 7.64, "highest_NQR_line_MHz": 2.29}}}, "structure": {"cell": {"a": 9.389, "b": 9.043, "c": 8.903, "beta": 111.69}, "sites": [["Sr", "2a", 0, 0, 0], ["Au", "2c", 0, 0, 0.5], ["Au", "2d", 0, 0.5, 0.5], ["S", "8j", 0.1609, 0.2493, 0.7351], ["O", "8j", 0.0186, 0.348, 0.6692], ["O", "8j", 0.1375, 0.1608, 0.8582], ["O", "8j", 0.1642, 0.152, 0.595], ["O", "8j", 0.2009, 0.1639, 0.2181]], "relaxed_in": "r²SCAN", "starting_structure": "a guess, made by putting other elements into another crystal's structure, and relaxing or resizing it with learned potentials"}, "ground_state": {"method": "r²SCAN", "program": "dft", "energy_above_hull_meV_per_atom": 0, "magnetic_order": "none"}, "notes_on_the_results": {"notes": ["By Löwdin's projections in the DFT code, Au1's d orbitals hold 9.00 electrons, and dxy + dx²−y² − (dxz + dyz)/2 − dz² is −0.73, with z along the axis of Vzz; Au2's d orbitals hold 8.99 electrons, and dxy + dx²−y² − (dxz + dyz)/2 − dz² is −0.73, with z along the axis of Vzz. These counts move charge from anions to cations, so they compare only between sites with like neighbours, and to about 0.03 electron. A positive imbalance makes Vzz more positive, but uneven p orbitals, which aren't counted, often outweigh it.", "The gradient at Au1 and Au2 is less sure than the known error says. Those of linear gold(I) were 11 to 38% too small, and those of square-planar gold(III) up to 1.9 mm/s off, most of all where the measured one is near zero.", "Where the asymmetry is near 1, Vzz's sign and axis say little."]}, "run_times": {"this_property": ["r²SCAN single point with electric field gradients (23 atoms, 147 k-points): 87 s on 4 vCPUs (Intel Xeon).", "r²SCAN single point (23 atoms, 147 k-points): 14 s on 16 vCPUs (AMD EPYC).", "Together these used 9.5 vCPU-minutes."]}}